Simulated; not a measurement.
{"formula": "BaMg4Zn", "space_group": "Pmma", "property": "surface energy and work function", "of": {"face": "(1 0 0)", "terminations": ["Mg, with Mg at 0.59 Å and BaMgZn at 2.16 Å beneath it as cut", "Mg, with BaMgZn at 1.58 Å beneath it as cut"]}, "method": {"name": "r²SCAN on a slab", "program": "dft", "known_error": "In our r²SCAN tests, work functions were 0.2 eV too low on average and up to 0.7 (37 faces of 16 crystals), and five elements' mean surface energies within 21% of measurement; compounds' are untested."}, "notes": ["The surface stress is rough: in our test on one face of a metal, it went from 0.8 to 1.9 N/m with the mesh and the thickness.", "The cut breaks 15.9 Mg–Mg (3.18 to 3.34 Å), 13.2 Ba–Mg (3.72 to 3.94 Å) and 2.6 Mg–Zn (2.68 Å) bonds per nm², for the two new faces together.", "The slab's two sides differ, so its energy and stress are their means, and any pair of numbers is in the order of the terminations.", "The slab is bare and stoichiometric. A learned potential (PET-OMat) chose its cut and starting positions, from which r²SCAN relaxed it, with its middle held. A reconstruction may have been missed, and no other thickness was tried."], "values": {"mean_surface_energy_J_per_m2": 0.77, "work_function_eV": [3.39, 3.13], "mean_tensile_surface_stress_averaged_over_directions_N_per_m": 0.1, "outer_atoms_move_out_from_slab_middle_A": [{"Mg": -0.17}, {"Mg": -0.17}]}, "structure": {"cell": {"a": 8.645, "b": 4.594, "c": 8.233}, "sites": [["Ba", "2e", 0.25, 0, 0.4002], ["Mg", "2a", 0, 0, 0], ["Mg", "2f", 0.25, 0.5, 0.045], ["Mg", "4j", 0.0677, 0.5, 0.724], ["Zn", "2e", 0.25, 0, 0.8077]], "relaxed_in": "r²SCAN", "starting_structure": "a calculated one from the Alexandria database", "slab": {"atoms": 24, "thickness_A": 17.3, "surface_cell": {"a": 4.59, "b": 8.23, "gamma": 90.0}}}, "ground_state": {"method": "r²SCAN", "program": "dft", "energy_above_hull_meV_per_atom": 19, "magnetic_order": "none"}, "notes_on_the_results": {"notes": ["Another cut of this face gives 0.76 J/m².", "Another cut of this face gives 0.76 J/m², as the mean of its two sides."]}, "run_times": {"this_property": ["The learned potential PET-OMat, first guess at the structure, which DFT may not use (12 atoms): 11 s on 4 vCPUs (AMD EPYC).", "The learned potential PET-OMat, screening and relaxations of candidate slabs, 3 runs (at most 112 atoms): from 37 s (1 face) to 5.1 min (13 faces) on 16 vCPUs, summing to 6.6 min.", "r²SCAN relaxation in a fixed cell, 6 runs (cell with vacuum): from 36 s (24 atoms, 40 k-points, 4 steps) to 2.0 min (48 atoms, 24 k-points, 5 steps) on 16 vCPUs (Intel Xeon), summing to 7.7 min.", "r²SCAN single point, 11 runs: from 19 s (24 atoms, 84 k-points, cell with vacuum) to 2.0 min (48 atoms, 48 k-points, cell with vacuum) on 16 vCPUs, summing to 11 min.", "Together these used 6.6 vCPU-hours.", "These runs were for 6 cuts of its faces together."]}}